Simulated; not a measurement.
{"kind": "the pinning of a ferroelectric domain wall by a point defect", "material": "AlN", "phase": "wurtzite (P6₃mc), whose non-polar parent has flat hexagonal layers. That phase is assumed, and needn't be the stable one, nor switch in practice", "condition": "on its own relaxed lattice", "wall": "180° wall on (11-20), the armchair inversion boundary", "defect": "Zr in place of Al, with a charge of +1", "site": "at (0.333, 0.667, 0) of the non-polar parent's cell", "method": "Plane-wave PAW DFT at 0 K, with no applied field and no zero-point energy, in our DFT code, whose builds are named with the runs below. The main method is r²SCAN+rVV10, on whose forces the structures were relaxed. The periodic cell has 240 sites and two walls, and is 23 Å long. Its vectors are held at the clean cell's, midway through a step. The defect repeats every 9.9 Å along the wall, one to 107 Å², and every energy is for that area. A uniform background balances its charge, with no correction. Its images make a charged sheet, whose field can attract a wall that is more polarisable than a domain. One wall was put at 6 places, 1.6 Å apart. At each, the defect began on its own site, wherever the switching had carried that, and its diffusion wasn't searched. Deep in a domain the defect lies 7.0 Å or more from either wall. Each time DFT relaxed it, the learned potential PET-MAD then relaxed 11 shaken copies, and DFT tried the lowest other forms that it found, and those from the wall's other places, if any. A wall's stated distance leaves out any slide or lean of under a fifth of a step. At its lowest place, the host's moves and any empty site count from a clean cell whose wall lies only about there, which can shift them by 0.1 Å or more. A climbing elastic band joins each place to the next. It began on the clean wall's path, and on another too where PET-MAD found a lower one from other orders of the moving rows. The wall was held flat, so that all the rows of atoms in one plane reverse together, and PET-MAD proposed the band's steps. A wall that moves row by row meets lower barriers. The values in r²SCAN, PBEsol, LDA and HSE06 are single points on the main method's structures, stretched to each one's own lattice, which tend to agree better than separate relaxations would. Our DFT code's energies are on a shifted 2×2×1 k-mesh, at a cutoff of 540 eV (510 in HSE06). Its search for lower electronic states was on for each of those points, which were closed shells, without spin.", "numerical_checks": "For 55 cases in AlN, GaN and ZnO, a cell of 1.5 or 2 times the area, with longer columns, changed 54 bindings by 0.012 eV on average (7% of their mean size, and 0.15 eV at most, though some under 0.04 eV rose by half or more), and one by 0.22 eV, or 46% (GaN's N vacancy with a charge of +3, which took another form in the wider cell). But the barrier through the defect, less the clean wall's, fell in 46 of the 47 that have one, on average by about 100% of its mean size, and in nine enough to change its sign. For three defects in PbTiO₃, at 2.25 times the area, those two changes were 27% and 87%. For six at HfO₂'s Pbca wall, at twice the area, they were 7% and 104%, and for a charged vacancy the second changed sign. At another of HfO₂'s (010) walls three bindings fell by 8 to 38%, most for a charged vacancy that had held the wall partway through a step. So barriers, and such bindings, hold only for the cell that is named. Other walls of fluorites, and the niobates, hadn't been compared so. In 16 cases VASP's bindings on the same structures differed by 4% on average. Three times as many shaken copies changed none of 15 defects in AlN, HfO₂ and PbTiO₃ by over 1 meV, but shakes can miss a lower form altogether. Only fluorites can have had such starts, and the method says if they did. ", "series": ["The 180° wall on (11-20), the armchair inversion boundary, in AlN, on its own relaxed lattice, with a defect at (0.333, 0.667, 0) of the non-polar parent's cell, in a supercell of 240 sites, changing the defect"], "lab_check": "No measured barrier or binding energy was found, nor any directly measured wall energy, so those are unchecked. The main method met five of six marks on walls' structure and gap, which were set beforehand. At GaN's (10-10) wall one domain's Ga layers lie 7.5 pm along c from the other's N layers, against a measured 8 ± 1 (7% less), and the wall expands by 4.7 pm, against 0 ± 4, which is the miss (1.7% of the planes' spacing; Labat et al., doi:10.1021/acsnano.5b03857). That plane is lower than (11-20), as is seen. The gap there is unchanged within 0.4%, where luminescence suggests a fall of 0.55% (arXiv:1607.04036). That met its mark only barely, so small changes of a gap shouldn't be trusted. In GaN with 31% Sc, the steps between facing columns are 2% larger for the metals, and 15% smaller for N, than those imaged in a film that its authors modelled at that share (arXiv:2312.08645).", "frame": "The wall lies in the xy plane, with the domain A above it and B below, and a step moves it upwards, so that B grows. From the non-polar parent, A's cations are shifted against its anions towards +x, and B's towards −x, and at a 90° wall both towards +z as well. A row is a line of atoms along x.", "meanings": "The binding energy is how far the lowest of the wall's places lies below the defect deep in the domain that it prefers. It's about zero or negative for a defect that repels the wall. The highest climb is the largest rise from any place to a later one as the wall passes, where steps beyond those calculated are taken to have the clean barrier.", "binding_energy_eV": {"r²SCAN+rVV10": 0.037, "r²SCAN": 0.028, "PBEsol": 0.061, "LDA": 0.065, "HSE06": 0.052}, "energy_deep_in_B_less_that_deep_in_A_eV": {"r²SCAN+rVV10": 0.0, "r²SCAN": 0.0, "PBEsol": 0.0, "LDA": 0.0, "HSE06": 0.0}, "clean_wall's_barrier_eV": {"r²SCAN+rVV10": 2.042, "r²SCAN": 2.048, "PBEsol": 1.873, "LDA": 1.946, "HSE06": 2.017}, "barrier_of_the_step_through_the_defect_upwards_and_downwards_eV": {"r²SCAN+rVV10": [1.737, 1.737], "r²SCAN": [1.746, 1.747], "PBEsol": [1.587, 1.587], "LDA": [1.647, 1.647], "HSE06": [1.711, 1.711]}, "highest_climb_to_pass_the_defect_upwards_and_downwards_eV": {"r²SCAN+rVV10": [2.097, 2.097], "r²SCAN": [2.098, 2.094], "PBEsol": [1.949, 1.949], "LDA": [2.027, 2.027], "HSE06": [2.082, 2.082]}, "agreement": "The methods agree on the sign of the defect's binding energy to the wall, and span 57% of the largest value. The methods agree on the sign of the barrier of the step through the defect, as the mean of its two directions, less the clean wall's, and span 7% of the largest value. The methods agree on the sign of the highest climb to pass the defect, in the harder direction, less the clean wall's barrier, and span 38% of the largest value.", "as_the_wall_passes": {"states": ["defect deep in A", "wall 3.9 Å below the defect", "top of band 1", "wall 2.3 Å below the defect", "top of band 2", "wall 0.8 Å below the defect", "top of band 3", "wall 0.8 Å above the defect", "top of band 4", "wall 2.3 Å above the defect", "top of band 5", "wall 3.9 Å above the defect", "defect deep in B"], "energies_eV": {"r²SCAN+rVV10": [0.0, -0.008, 2.06, 0.014, 2.056, -0.037, 1.7, -0.037, 2.056, 0.014, 2.061, -0.008, 0.0], "r²SCAN": [0.0, -0.008, 2.065, 0.013, 2.062, -0.028, 1.718, -0.029, 2.07, 0.013, 2.065, -0.008, 0.0], "PBEsol": [0.0, -0.005, 1.888, 0.005, 1.869, -0.061, 1.525, -0.061, 1.86, 0.005, 1.888, -0.005, 0.0], "LDA": [0.0, -0.005, 1.962, 0.007, 1.946, -0.065, 1.582, -0.065, 1.93, 0.007, 1.962, -0.005, 0.0], "HSE06": [0.0, -0.006, 2.03, 0.008, 2.016, -0.052, 1.659, -0.052, 2.017, 0.008, 2.03, -0.006, 0.0]}}, "in_r²SCAN+rVV10": {"clean_wall_energy_mJ_per_m2": 299, "single_domain": {"lattice_Å": {"a": 3.104, "c": 4.973}, "change_of_polarisation_as_the_wall_passes_by_Berry_phases_µC_per_cm2": 269.7}, "deep_in_A": {"Zr in place of Al": {"distances_to_the_nearest_counter_ions_Å": [2.04, 2.04, 2.04, 2.07, 2.91], "Bader_charge": 2.31}, "furthest_move_of_a_host_atom": "N, by 0.17 Å"}, "deep_in_B": {"Zr in place of Al": {"distances_to_the_nearest_counter_ions_Å": [2.04, 2.04, 2.04, 2.07, 2.91], "Bader_charge": 2.31}, "furthest_move_of_a_host_atom": "N, by 0.17 Å"}, "at_the_lowest_of_the_wall's_places": {"Zr in place of Al": {"distances_to_the_nearest_counter_ions_Å": [2.01, 2.04, 2.04, 2.11, 2.74], "Bader_charge": 2.32}, "furthest_move_of_a_host_atom": "N, by 0.20 Å"}}, "from_the_last_filled_level_to_the_first_empty_one_on_the_k-mesh_deep_in_A_deep_in_B_and_at_the_lowest_place_eV": {"about": "The charged sheet bends the bands across this cell, which can narrow these by 1 eV or more, and in a squat cell its images can widen them. So they're neither the crystal's gap nor a lone defect's level.", "r²SCAN+rVV10": [4.26, 4.27, 3.91], "HSE06": [5.14, 5.15, 4.78], "with_the_walls_and_no_defect": {"r²SCAN+rVV10": 5.43, "HSE06": 6.19}}, "structure_in_r²SCAN+rVV10": {"about": "The atoms within 3.9 Å of the defect at the lowest of the wall's places, in Å from it.", "atoms": ["Zr 0.000 0.000 0.000", "N 0.438 1.964 -0.016", "N 0.451 -1.000 -1.715", "N -0.107 -0.994 1.774", "N -2.114 -0.013 0.008", "N 2.736 -0.004 -0.005", "Al -2.042 -0.951 1.676", "Al 2.347 -0.942 -1.622", "Al 2.373 1.852 -0.010", "Al -0.206 2.746 -1.586", "Al -0.203 -2.758 -1.593", "Al -0.200 -0.012 -3.185", "Al -2.702 1.774 -0.020", "Al -2.703 -0.919 -1.557", "Al 0.493 -2.748 1.675", "Al 0.528 2.767 1.674", "Al 0.506 -0.006 3.243", "Al 2.959 -0.938 1.658", "N 0.394 1.779 -3.093", "N 0.384 -3.581 -0.015", "N -0.090 1.778 3.145", "N -2.093 2.679 -1.545", "N -2.094 -0.015 -3.097", "N -2.091 -2.696 -1.550"]}, "run_times": ["r²SCAN+rVV10 relaxation of the unit cell in our DFT code, with starts or steps proposed by the learned potential PET-MAD, and its Berry phases (4 atoms): 26 s on 8 vCPUs (AMD EPYC).", "r²SCAN+rVV10 relaxations and elastic bands of a clean wall in our DFT code, with starts or steps proposed by the learned potential PET-MAD (60 atoms): 322 s on 8 vCPUs (AMD EPYC).", "r²SCAN+rVV10 single points in our DFT code, with a search for lower electronic states (60 atoms): 61 s on 8 vCPUs (AMD EPYC).", "r²SCAN+rVV10 relaxations and elastic bands of the clean wall in the defect's cell, in our DFT code, with starts or steps proposed by the learned potential PET-MAD (240 atoms): 3,493 s on 16 vCPUs (AMD EPYC).", "r²SCAN+rVV10 relaxations of the defect with the wall at one place, in our DFT code, with starts or steps proposed by the learned potential PET-MAD, 8 runs (240 atoms): 141 to 258 s each on 16 vCPUs (AMD EPYC).", "r²SCAN+rVV10 relaxations in our DFT code, where the defect's forms at the wall's places differed, from each other's: 8 s on 16 vCPUs (AMD EPYC).", "r²SCAN+rVV10 elastic bands of one step of the wall, in our DFT code, with starts or steps proposed by the learned potential PET-MAD, 5 runs (240 atoms): 927 to 2,031 s each on 16 vCPUs (AMD EPYC).", "r²SCAN+rVV10 single points in our DFT code, with a search for lower electronic states, 2 runs (240 atoms): 378 to 1,536 s each on 16 vCPUs (AMD EPYC).", "r²SCAN relaxation of the unit cell in our DFT code, with starts or steps proposed by the learned potential PET-MAD, and its Berry phases (4 atoms): 22 s on 8 vCPUs (AMD EPYC).", "r²SCAN single points in our DFT code, with a search for lower electronic states, 2 runs (240 atoms): 807 to 1,311 s each on 16 vCPUs (AMD EPYC, Intel Xeon).", "PBEsol relaxation of the unit cell in our DFT code, with starts or steps proposed by the learned potential PET-MAD, and its Berry phases (4 atoms): 20 s on 8 vCPUs (AMD EPYC).", "PBEsol single points in our DFT code, with a search for lower electronic states, 2 runs (240 atoms): 165 to 312 s each on 16 vCPUs (AMD EPYC).", "LDA relaxation of the unit cell in our DFT code, with starts or steps proposed by the learned potential PET-MAD, and its Berry phases (4 atoms): 17 s on 8 vCPUs (AMD EPYC).", "LDA single points in our DFT code, with a search for lower electronic states, 2 runs (240 atoms): 189 to 324 s each on 16 vCPUs (AMD EPYC).", "HSE06 relaxation of the unit cell in our DFT code, with starts or steps proposed by the learned potential PET-MAD (4 atoms): 19 s on 8 vCPUs (AMD EPYC).", "HSE06 single points in our DFT code, with a search for lower electronic states, 2 runs (240 atoms): 85 to 171 s each on one H200."]}